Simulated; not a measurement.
{"reaction": "[Cu(NH₂OH)(H₂O)₅]²⁺ + NH₂OH ⇌ [Cu(NH₂OH)₂(H₂O)₄]²⁺ + H₂O", "what": "Binding of NH₂OH, to give Cu(II) with 2 × hydroxylamine, at a net charge of +2", "ligand": {"name": "hydroxylamine", "as_a_neutral_molecule": "NH₂OH", "SMILES_without_its_movable_protons,_and_with_its_donors_numbered": "[NH2:1][O-:2]"}, "about": "An equilibrium in water at 25 °C and infinite dilution, of the sort that decides what wet etches, cleans and polishes dissolve and keep in solution. A complex here has one central atom, and is given in its lowest form found, with whatever number of bound waters that has. Ions and ligands are crossed to fill series, so many of these species would really precipitate, polymerise or react further, or form too slowly to be seen, and none of that is considered.", "series": ["Binding of NH₂OH, to give M(II) with 2 × hydroxylamine, at a net charge of +2", "Binding of L, with a charge of 0, to give Cu(II) with 2 × L, at a net charge of +2", "Binding of NH₂OH, to give Cu(II) with n × hydroxylamine, at a net charge of +2"], "method": {"solvent": "There are two models of the water, both inside a continuum. The fuller one gives each solute 12 explicit outer waters, beyond any that are bound to its centre. The other has no outer waters. The continuum has no hydrogen bonds, and hydrates small or highly charged ions too weakly, so without outer waters a reaction that neutralises charge is often too favourable by many powers of ten.", "structures": "The learned potential OrbMol-v2, with a cheap continuum and corrections from DFT, searched the number of bound waters, the donors, the protons' places, the shape and the conformation. The lowest forms were then relaxed in B3LYP-D4 by PySCF, in C-PCM water with SMD's radii, with def2-SVP on H to F, def2-TZVP on heavier atoms (less the main groups' f functions), and diffuse functions on N, chalcogens and halogens. They were ranked by their free energy in ωB97M-V, the main method, less 8 kJ/mol for each bound water, which is our estimate of its gain from outer waters. The lowest was given outer waters, as were any close second and any likely form with one or two more bound waters, which may last only among outer ones. The lowest of those was then taken, by that method and the potential's vibrations, or by DFT's own where those were in doubt. It's used in every method. The model with no outer waters uses the form from which that cluster was begun, which needn't be its own lowest. Except under its clusters, a species is described below as it is with no outer waters.", "outer_waters": "The learned potential searched about 250 arrangements of the outer waters on that form, and B3LYP-D4 relaxed the whole of the likeliest cluster in which the solute keeps its protons and ligands. Its vibrations are from one-sided differences of DFT's forces, less the potential's estimate of their anharmonic error. A solute X has the chemical potential of X(H₂O)₁₂, less that of (H₂O)₁₂ at a twelfth of the liquid's concentration. One minimum so stands for the liquid's many arrangements. Bound waters may come off as it relaxes, which leaves more than 12 outer ones, and those further ones are subtracted at water's own chemical potential. The solute's conformation isn't searched again among the waters, so it may keep an inner hydrogen bond that they would really open. A free ligand, or an ion with only water's ligands, usually has the mean of two or three independent searches. Any CCSD(T) value with outer waters is ωB97M-V's, plus what CCSD(T) changes in the reaction without them, in which each proton is for this counted as H₃O⁺ less H₂O. There is none if a species has another form among the waters.", "free_energies": "All methods share the terms for nuclear motion: a rigid rotor with B3LYP-D4's unscaled harmonic vibrations, from differences of its forces, with Grimme's free-rotor entropy for modes under about 100 cm⁻¹. Small imaginary wavenumbers, which waters' nearly free turns often give, count as real. The terms include the spin's multiplicity and the symmetry number, which for a complex and its clusters is that of its donors on the nearest ideal polyhedron, halved if it's chiral and its ligand isn't. A linear complex has the whole molecule's, if that is larger. Other forms, conformers and orbital degeneracy aren't counted. Solutes are at 1 mol/L, and water is the pure liquid.", "energies": "Final energies are single points by PySCF, in the def2-TZVPD basis with density fitting, in SMD's continuum of water at 25 °C, with SMD18's radii for Br and I and at least 2 Å for each metal. Elements past Kr have def2's scalar-relativistic core potentials, and there is no other relativity, no spin–orbit coupling and no counterpoise correction. The second continuum is C-PCM, with 1.2 times the van der Waals radii (1.32 Å for H, and at least 2.4 Å for metals) and no surface tensions. The values in a vacuum are on the same structures. There most ions with two or more negative charges don't bind their last electrons, which only the basis holds in. Open shells are unrestricted. Several fillings of the centre's open shell were tried where its levels lie close.", "water": "With outer waters, a water molecule's chemical potential is the step from (H₂O)₁₂ to (H₂O)₁₃, by the means of about 16 searches of each. Without them, it's that of one molecule in the continuum, at 55.34 mol/L.", "properties": "Charges, spins and Wiberg's bond orders are of ωB97M-V's orbitals in SMD, in intrinsic atomic orbitals that are built on the free atoms' Hartree–Fock orbitals. The frontier levels are that calculation's too, where the lowest empty one is often a diffuse state, and the dipole is about the centre of mass.", "tests": "Of 464 species that were searched again with twice the starts, 13 came out over 14 kJ/mol lower with outer waters, which is 2.5 powers of ten in a constant, and 13 as much higher. The largest fall was 25 kJ/mol. Of 925 searches of outer waters on ions that had several, 1 ended over 25 kJ/mol above their middle one, or the lower of two. Such a stray is left out, but wouldn't be noticed in a complex with a ligand, which nearly always has only one. In 189 reactions with no outer waters, ωB97M-V/def2-QZVPPD was 2.9 kJ/mol from the main method on average (4.2% of their free energies' mean size). In 189 reactions with no outer waters, ωB97M-V by Psi4 was 0.9 kJ/mol from the main method on average (1.3% of their free energies' mean size).", "runs": "The runs below include those on rival forms, whose warnings needn't apply to the forms that are used."}, "results": [{"model": "with 12 outer waters", "equation": "[Cu(NH₂OH)(H₂O)₅]²⁺ + NH₂OH ⇌ [Cu(NH₂OH)₂(H₂O)₄]²⁺ + H₂O", "known_error": "Against 553 binding constants that were measured, or follow from measured constants, ωB97M-V's values with 12 outer waters were 2.5 powers of ten off on average (50% of their mean size), with a mean error of +1.8. The other methods' average misses were: PBE0-D3(BJ) 3.3, r²SCAN-D4 2.9, CCSD(T) 2.5 (on 131). Between like-charged cases that differ only in the ion or the ligand, the 2741 changes were off by 67% of their measured mean size, and 92% of the 1754 of a power of ten or more had the right sign. Within one oxidation state, the 2708 changes were off by 67% of their measured mean size, and 92% of the 1736 of a power of ten or more had the right sign. The check of ωB97M-V, whose marks were 2 powers of ten, 50% and 85%, was missed. For the 270 with a ligand that we class, like this one, as binding by one donor, the mean error was +0.3, with a standard deviation of 1.9. For the 78 with this case's charges, the mean error was +2.4, with a standard deviation of 1.8. For the 59 with this ion, the mean error was +2.8, with a standard deviation of 2.0. Too few have this ligand to give an error for those.", "scatter": "Independent searches of one solute's outer waters scatter by about 6 kJ/mol, which here is a standard deviation of about 1.5 in the value.", "log₁₀ K of binding": {"ωB97M-V": 3.6, "PBE0-D3(BJ)": 3.7, "r²SCAN-D4": 4.0}, "agreement": "The 3 methods agree in sign, and span 0.4, or 11% of ωB97M-V's value. They share the structures and the model of the water, whose errors aren't in that spread."}, {"model": "with no outer waters", "equation": "[Cu(NH₂OH)(H₂O)₅]²⁺ + NH₂OH ⇌ [Cu(NH₂OH)₂(H₂O)₄]²⁺ + H₂O", "known_error": "Against 553 binding constants that were measured, or follow from measured constants, ωB97M-V's values with no outer waters were 9.3 powers of ten off on average (185% of their mean size), with a mean error of +9.3. The other methods' average misses were: PBE0-D3(BJ) 10.0, r²SCAN-D4 10.1, LC-ωPBE-D3(BJ) 10.4, CCSD(T) 9.1 (on 188). Between like-charged cases that differ only in the ion or the ligand, the 2741 changes were off by 121% of their measured mean size, and 93% of the 1754 of a power of ten or more had the right sign. Within one oxidation state, the 2708 changes were off by 120% of their measured mean size, and 93% of the 1736 of a power of ten or more had the right sign. The check of ωB97M-V, whose marks were 2 powers of ten, 50% and 85%, was missed. For the 270 with a ligand that we class, like this one, as binding by one donor, the mean error was +6.9, with a standard deviation of 5.1. For the 78 with this case's charges, the mean error was +4.3, with a standard deviation of 3.5. For the 59 with this ion, the mean error was +9.6, with a standard deviation of 5.4. Too few have this ligand to give an error for those.", "log₁₀ K of binding": {"ωB97M-V": 3.8, "PBE0-D3(BJ)": 5.0, "r²SCAN-D4": 5.6, "LC-ωPBE-D3(BJ)": 5.0}, "agreement": "The 4 methods agree in sign, and span 1.8, or 47% of ωB97M-V's value. They share the structures and the model of the water, whose errors aren't in that spread.", "in_another_continuum": {"ωB97M-V in C-PCM": 4.6}}], "free_energy's_parts_kJ_per_mol": {"ωB97M-V energy in a vacuum": -61.4, "ωB97M-V SMD solvation": 24.7, "B3LYP-D4 nuclear motion, with spin and symmetry": 15.0, "total with no outer waters": -21.7, "ωB97M-V change to the model with outer waters": 1.0, "total with 12 outer waters": -20.7}, "species": [{"species": "[Cu(NH₂OH)(H₂O)₅]²⁺", "spin": "doublet", "spins_tried": ["doublet"], "ωB97M-V_⟨S²⟩": 0.752, "coordination_number": 6, "shape": "octahedral", "opposite_each_other": ["H₂O and H₂O", "H₂O and H₂O", "H₂O and amine N of NH₂OH"], "bonds_to_the_centre": [{"donor": "amine N of NH₂OH", "B3LYP-D4_lengths_Å": [2.009], "ωB97M-V_bond_orders": [0.28]}, {"donor": "H₂O", "B3LYP-D4_lengths_Å": [2.014, 2.08, 2.083, 2.269, 2.367], "ωB97M-V_bond_orders": [0.17, 0.15, 0.15, 0.08, 0.06]}], "ωB97M-V_charges_e": {"Cu": 1.43, "NH₂OH": 0.12, "H₂O, on average": 0.09}, "ωB97M-V_spin_on_the_centre": 0.77, "the_ligands'_movable_protons_are_on": {"O on N": 1}, "most_positive_proton": {"on": "O", "ωB97M-V_charge_e": 0.443, "B3LYP-D4_bond_length_Å": 0.973}, "ωB97M-V_levels_eV": {"highest filled": -10.928, "lowest empty": -1.039}, "ωB97M-V_dipole_D": 5.02, "ωB97M-V_SMD_solvation_energy_kJ_per_mol": -919.3, "B3LYP-D4_zero_point_energy_kJ_per_mol": 435.8, "symmetry_number": 4, "searched": {"relaxations by the learned potential": 528, "constitutions ranked by DFT": 50, "forms that DFT began to relax": 10}, "other_forms": [{"form": "[Cu(NH₂OH)(H₂O)₄]²⁺", "spin": "doublet", "shape": "square pyramidal", "donors": {"amine N of NH₂OH": 1, "H₂O": 4}, "the_ligands'_movable_protons_are_on": {"O on N": 1}, "free_energy_above_it_with_no_outer_waters_kJ_per_mol": {"ωB97M-V": 7.2, "PBE0-D3(BJ)": 6.6, "r²SCAN-D4": 11.0, "LC-ωPBE-D3(BJ)": 3.1}}], "its_clusters_with_outer_waters": [{"hydrogen_bonds_given_to_the_outer_waters": 9, "hydrogen_bonds_taken_from_them": 3, "ωB97M-V_charge_on_them_e": 0.53, "B3LYP-D4_bonds_to_the_centre_Å": {"amine N of NH₂OH": [2.037], "H₂O": [2.011, 2.019, 2.048, 2.402, 2.46]}, "ωB97M-V_chemical_potential_less_that_with_no_outer_waters_kJ_per_mol": -21.3}]}, {"species": "NH₂OH", "spin": "singlet", "the_ligands'_movable_protons_are_on": {"O on N": 1}, "most_positive_proton": {"on": "O", "ωB97M-V_charge_e": 0.421, "B3LYP-D4_bond_length_Å": 0.969}, "ωB97M-V_most_negative_donor's_charge_e": -0.55, "ωB97M-V_levels_eV": {"highest filled": -10.035, "lowest empty": 1.509}, "ωB97M-V_dipole_D": 0.78, "ωB97M-V_SMD_solvation_energy_kJ_per_mol": -21.9, "B3LYP-D4_zero_point_energy_kJ_per_mol": 104.1, "symmetry_number": 1, "searched": {"relaxations by the learned potential": 132, "constitutions ranked by DFT": 2, "forms that DFT began to relax": 3}, "its_clusters_with_outer_waters": [{"hydrogen_bonds_given_to_the_outer_waters": 2, "hydrogen_bonds_taken_from_them": 2, "ωB97M-V_charge_on_them_e": -0.06, "ωB97M-V_chemical_potential_less_that_with_no_outer_waters_kJ_per_mol": 6.5}, {"hydrogen_bonds_given_to_the_outer_waters": 2, "hydrogen_bonds_taken_from_them": 2, "ωB97M-V_charge_on_them_e": -0.05, "ωB97M-V_chemical_potential_less_that_with_no_outer_waters_kJ_per_mol": 9.8}, {"hydrogen_bonds_given_to_the_outer_waters": 1, "hydrogen_bonds_taken_from_them": 2, "ωB97M-V_charge_on_them_e": -0.06, "ωB97M-V_chemical_potential_less_that_with_no_outer_waters_kJ_per_mol": 15.2}]}, {"species": "[Cu(NH₂OH)₂(H₂O)₄]²⁺", "spin": "doublet", "spins_tried": ["doublet"], "ωB97M-V_⟨S²⟩": 0.752, "coordination_number": 6, "shape": "octahedral", "opposite_each_other": ["H₂O and H₂O", "H₂O and O on N of NH₂OH", "H₂O and amine N of NH₂OH"], "bonds_to_the_centre": [{"donor": "O on N of NH₂OH", "B3LYP-D4_lengths_Å": [1.987], "ωB97M-V_bond_orders": [0.25]}, {"donor": "amine N of NH₂OH", "B3LYP-D4_lengths_Å": [2.035], "ωB97M-V_bond_orders": [0.26]}, {"donor": "H₂O", "B3LYP-D4_lengths_Å": [2.049, 2.049, 2.323, 2.459], "ωB97M-V_bond_orders": [0.16, 0.16, 0.07, 0.05]}], "ωB97M-V_charges_e": {"Cu": 1.39, "NH₂OH, on average": 0.14, "H₂O, on average": 0.08}, "ωB97M-V_spin_on_the_centre": 0.74, "the_ligands'_movable_protons_are_on": {"amine N": 1, "O on N": 1}, "most_positive_proton": {"on": "O", "ωB97M-V_charge_e": 0.44, "B3LYP-D4_bond_length_Å": 0.972}, "ωB97M-V_levels_eV": {"highest filled": -10.408, "lowest empty": -0.716}, "ωB97M-V_dipole_D": 9.53, "ωB97M-V_SMD_solvation_energy_kJ_per_mol": -885.6, "B3LYP-D4_zero_point_energy_kJ_per_mol": 483.7, "symmetry_number": 1, "searched": {"relaxations by the learned potential": 660, "constitutions ranked by DFT": 95, "forms that DFT began to relax": 12}, "other_forms": [{"form": "[Cu(NH₂OH)₂(H₂O)₄]²⁺", "spin": "doublet", "shape": "octahedral", "donors": {"amine N of NH₂OH": 2, "H₂O": 4}, "the_ligands'_movable_protons_are_on": {"O on N": 2}, "free_energy_above_it_with_no_outer_waters_kJ_per_mol": {"ωB97M-V": 1.2, "PBE0-D3(BJ)": 1.9, "r²SCAN-D4": 5.0, "LC-ωPBE-D3(BJ)": 0.7}}, {"form": "[Cu(NH₂OH)₂(H₂O)₃]²⁺", "spin": "doublet", "shape": "square pyramidal", "donors": {"amine N of NH₂OH": 2, "H₂O": 3}, "the_ligands'_movable_protons_are_on": {"O on N": 2}, "free_energy_above_it_with_no_outer_waters_kJ_per_mol": {"ωB97M-V": 4.8, "PBE0-D3(BJ)": 6.8, "r²SCAN-D4": 13.1, "LC-ωPBE-D3(BJ)": 0.8}}], "B3LYP-D4_harmonic_wavenumbers_cm⁻¹": "65i 58i 39i 51 67 74 86 101 108 111 122 149 154 159 194 206 230 232 245 286 298 301 309 317 366 378 408 443 463 494 597 626 637 732 1022 1062 1201 1211 1221 1317 1509 1528 1561 1574 1577 1578 1585 1607 1612 3201 3284 3404 3441 3459 3516 3735 3738 3760 3762 3807 3811 3838 3843", "B3LYP-D4_atoms_Å": "Cu 0.000 0.000 0.000; N -0.050 -0.532 -2.791; O -0.668 -0.943 -1.616; H -0.671 -0.706 -3.595; H 0.829 -1.050 -2.947; N -1.920 0.580 0.344; O -2.823 0.174 -0.661; H -1.976 1.603 0.415; H -2.255 0.195 1.235; O 1.933 -0.458 -0.503; O 0.561 1.011 1.691; O 0.368 1.906 -1.509; O -0.083 -1.947 1.265; H 0.169 0.486 -2.739; H -2.231 -0.312 -1.294; H 2.269 -1.228 -0.014; H 2.567 0.257 -0.326; H 0.673 1.966 1.547; H 1.410 0.705 2.053; H 1.228 2.356 -1.529; H -0.293 2.616 -1.534; H -0.597 -2.641 0.823; H -0.515 -1.833 2.126", "forms_compared_with_outer_waters": {"about": "Each is from its own search, and as DFT left it. Their free energies are by ωB97M-V and the learned potential's vibrations, and are unsure by about 10 kJ/mol. ", "forms": [{"form": "[Cu(NH₂OH)₂(H₂O)₄]²⁺", "spin": "doublet", "shape": "octahedral", "donors": {"O on N of NH₂OH": 1, "amine N of NH₂OH": 1, "H₂O": 4}, "the_ligands'_movable_protons_are_on": {"amine N": 1, "O on N": 1}, "free_energy_kJ_per_mol": 0}, {"form": "[Cu(NH₂OH)₂(H₂O)₄]²⁺", "spin": "doublet", "shape": "octahedral", "donors": {"amine N of NH₂OH": 2, "H₂O": 4}, "the_ligands'_movable_protons_are_on": {"O on N": 2}, "free_energy_kJ_per_mol": 3}]}, "its_clusters_with_outer_waters": [{"hydrogen_bonds_given_to_the_outer_waters": 11, "hydrogen_bonds_taken_from_them": 4, "ωB97M-V_charge_on_them_e": 0.45, "B3LYP-D4_bonds_to_the_centre_Å": {"O on N of NH₂OH": [2.003], "amine N of NH₂OH": [2.049], "H₂O": [2.036, 2.042, 2.455, 2.474]}, "ωB97M-V_chemical_potential_less_that_with_no_outer_waters_kJ_per_mol": -18.8}], "the_first_cluster's_B3LYP-D4_atoms_Å": "Cu 0.000 0.000 0.000; N -0.023 -0.387 -2.875; O -0.622 -0.848 -1.704; H -0.579 -0.719 -3.695; H 0.931 -0.798 -2.969; N -1.962 0.516 0.287; O -2.825 0.121 -0.761; H -2.034 1.541 0.367; H -2.317 0.097 1.152; O 1.937 -0.571 -0.302; O 0.392 0.822 1.821; O 0.301 1.986 -1.411; O -0.360 -2.153 1.163; H 0.053 0.645 -2.833; H -2.192 -0.304 -1.399; H 2.144 -1.293 0.347; H 2.607 0.137 -0.087; H 0.393 1.818 1.818; H 1.262 0.548 2.216; H 1.102 2.476 -1.119; H -0.444 2.556 -1.123; H -0.836 -2.732 0.533; H -0.965 -1.901 1.893; O -1.146 -3.423 -1.213; H -2.075 -3.613 -1.417; H -1.002 -2.482 -1.497; O 0.500 -3.790 -3.514; H -0.055 -3.855 -2.708; H 1.225 -3.185 -3.252; O 2.749 -0.004 2.856; H 2.882 0.030 3.815; H 2.688 -0.957 2.611; O 2.419 -1.855 -2.699; H 3.233 -1.576 -3.143; H 2.435 -1.437 -1.807; O 2.239 -2.405 1.668; H 2.646 -3.281 1.585; H 1.258 -2.527 1.595; O 3.744 1.185 0.577; H 4.691 1.001 0.360; H 3.596 0.885 1.501; O -1.676 3.427 -0.050; H -1.010 3.654 0.640; H -2.146 4.248 -0.257; O 6.366 0.690 -0.033; H 6.753 1.367 -0.611; H 6.496 -0.143 -0.513; O 2.395 3.361 -0.209; H 2.953 4.070 -0.561; H 3.005 2.636 0.085; O -1.117 -2.007 -4.904; H -0.583 -2.725 -4.482; H -2.039 -2.291 -4.810; O 0.453 3.506 1.663; H 0.650 4.035 2.450; H 1.224 3.611 1.048; O -1.554 -0.704 3.204; H -0.848 -0.069 2.960; H -1.409 -0.911 4.139"}], "run_times": ["a search by a learned potential (OrbMol-v2, with a cheap continuum), with single points by B3LYP-D4 in C-PCM water in PySCF, 3 runs (3 to 21 atoms): 18 to 345 s each on 8 vCPUs (AMD EPYC, Intel Xeon).", "relaxation of the likeliest forms by B3LYP-D4 in C-PCM water, in PySCF, 5 runs (15 to 23 atoms): 91 to 1,647 s each on 8 vCPUs (AMD EPYC).", "a search by a learned potential (OrbMol-v2, with a cheap continuum), with single points and forces by B3LYP-D4 in C-PCM water in PySCF, 2 runs (21 atoms): 314 to 418 s each on 8 vCPUs (AMD EPYC, Intel Xeon).", "relaxation of the likeliest forms by B3LYP-D4 in C-PCM water, in PySCF, 2 runs (3 to 5 atoms): 17 to 33 s each on 4 vCPUs (AMD EPYC).", "vibrations by B3LYP-D4 in C-PCM water, in PySCF, 2 runs (3 to 5 atoms): 5 to 11 s each on 4 vCPUs (AMD EPYC).", "def2-TZVPD single points in PySCF, in four functionals in SMD water, and in ωB97M-V also in C-PCM and a vacuum, 14 runs (3 to 23 atoms): 11 to 858 s each on 4 vCPUs (AMD EPYC, Intel Xeon).", "vibrations by B3LYP-D4 in C-PCM water, in PySCF, 5 runs (18 to 23 atoms): 254 to 736 s each on 16 vCPUs (AMD EPYC).", "a search of outer waters by a learned potential (OrbMol-v2, with a cheap continuum), 6 runs (41 to 59 atoms): 557 to 1,274 s each on 32 vCPUs (AMD EPYC, Intel Xeon).", "relaxation with outer waters by B3LYP-D4 in C-PCM water, in PySCF, 4 runs (41 to 57 atoms): 406 to 1,796 s each on 16 vCPUs (AMD EPYC).", "vibrations with outer waters by B3LYP-D4 in C-PCM water, in PySCF, 11 runs (41 to 59 atoms): 809 to 2,511 s each on 32 vCPUs (AMD EPYC, Intel Xeon).", "def2-TZVPD single points in PySCF, in three functionals in SMD water, 3 runs (57 to 59 atoms): 1,094 to 1,172 s each on 32 vCPUs (AMD EPYC).", "def2-TZVPD single points in PySCF, in three functionals in SMD water, 3 runs (41 atoms): 702 to 901 s each on 8 vCPUs (AMD EPYC, Intel Xeon).", "a search by a learned potential (OrbMol-v2, with a cheap continuum), with single points by B3LYP-D4 in C-PCM water in PySCF (23 atoms): 340 s on 16 vCPUs (Intel Xeon).", "a search by a learned potential (OrbMol-v2, with a cheap continuum), with single points and forces by B3LYP-D4 in C-PCM water in PySCF, 2 runs (23 atoms): 392 to 598 s each on 16 vCPUs (AMD EPYC, Intel Xeon).", "relaxation with outer waters by B3LYP-D4 in C-PCM water, in PySCF, 2 runs (59 atoms): 1,069 to 1,130 s each on 32 vCPUs (AMD EPYC, Intel Xeon)."]}